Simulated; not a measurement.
{"formula": "Y2Fe9Al8", "space_group": "R-3m", "property": "orbital make-up of the electronic states", "method": {"name": "r²SCAN, with Löwdin's projections of the states", "program": "our DFT code", "known_error": "In our tests on 61 crystals, our DFT code and VASP agreed within 0.05 eV on a centre and 1 point on a share nine times in ten, but another choice of orbitals often changes a share by 10 to 60% of itself, and typically moves a centre by 0.1 eV, or by 0.3 for an early metal's d and 0.7 for a metal's p."}, "notes": ["Our DFT code projects the states on free atoms' orbitals, made orthogonal by Löwdin's method, and our own script averages over energy, so counts and shares are approximate.", "A shell's centre is the mean energy of the middle 80% of its filled states, over all its element's atoms, and its marks are the means around their 10% and 90% points. Its count includes its share of the bonds, so a formally empty shell has one too.", "Energies are from the Fermi level, and states are counted down to −12 eV, or −17 for Y 4d and Al 3p. A shell may have gaps between its marks, so its centre is a mean and needn't be a level. Weight in a distant band can pull a mark far out, and the centre too.", "Densities of states are of both spins, and are converged to about 5%, except beside narrow peaks and in dips. Those at the Fermi level are averaged over about 0.1 eV, so beside a steep edge they take in its tail.", "The rest of the states lies in shells that aren't named, such as most elements' outer s, or in no orbital, as between the atoms. Most metals' empty p shells aren't projected on, so their neighbours' counts and shares take in part of that weight.", "The d shell of Y is wide enough to take in part of the neighbours' states, so its weight in the filled states and at the Fermi level can be too high.", "The remaining notes are on the crystal's structure and ground state.", "r²SCAN puts the magnetic metals Cr, Fe and Co too low in energy beside many of their compounds, so one that has been made can seem unstable, most of all where that element is among its competing phases.", "r²SCAN can give a metal moments that are too large, or that the real one lacks, and can choose the wrong order."], "structure": {"cell": {"a": 8.723, "c": 12.625}, "sites": [["Y", "6c", 0, 0, 0.3571], ["Fe", "9d", 0.5, 0, 0.5], ["Fe", "18h", 0.1665, 0.8335, 0.1716], ["Al", "6c", 0, 0, 0.1173], ["Al", "18f", 0.312, 0, 0]], "relaxed_in": "r²SCAN", "starting_structure": "a guess, made by putting other elements into another crystal's structure, and relaxing or resizing it with learned potentials"}, "values": {"filled_shells": {"Y 4d": {"electrons_per_atom": 2.4, "centre_eV": -2.25, "lower_mark_eV": -5.6, "upper_mark_eV": -0.5}, "Fe 3d": {"electrons_per_atom": 6.8, "centre_eV": -2.36, "lower_mark_eV": -4.1, "upper_mark_eV": -0.8}, "Al 3p": {"electrons_per_atom": 2.4, "centre_eV": -3.3, "lower_mark_eV": -7.0, "upper_mark_eV": -0.8}}, "states_at_the_fermi_level_per_eV_per_atom": 0.38, "mean_states_per_eV_per_atom_in_ranges_from_the_fermi_level": {"−1.5 to 0 eV": 0.87, "−0.3 to 0 eV": 0.48, "0 to 0.3 eV": 0.49, "0 to 1.5 eV": 0.54}, "shares_at_the_fermi_level_percent": {"Fe 3d": 63, "Al 3p": 21, "Y 4d": 7, "the rest": 9}, "states_at_the_fermi_level_per_eV_per_atom_of_its_element": {"Y 4d": 0.25, "Fe 3d": 0.5, "Al 3p": 0.19}}, "ground_state": {"method": "r²SCAN", "program": "our DFT code", "energy_above_hull_meV_per_atom": 11, "magnetic_order": "ferromagnetic"}, "notes_on_the_results": {"notes": ["Within 1.5 eV of the Fermi level the density of states, per eV and atom and averaged over about 0.1 eV, is highest (1.25) at the lower end of that range. Within 1.5 eV of the Fermi level it is lowest (0.36) at −0.05 eV."]}, "run_times": {"this_property": ["Our DFT code, r²SCAN single point with density of states (19 atoms, 6×6×6 k-mesh, 10×10×10 k-mesh for the density of states, spin-polarised): 81 s on 16 vCPUs (AMD EPYC)."]}}